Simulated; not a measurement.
{"formula": "ScAuSn", "space_group": "F-43m", "property": "Seebeck coefficient against doping and temperature", "of": {"carriers": "holes"}, "method": {"name": "Boltzmann equation at a constant relaxation time, on HSE06's bands with spin–orbit coupling, as our own script fitted them to its levels and r²SCAN's", "program": "The DFT code and BoltzTraP2 26.3.1", "known_error": "In our tests on five undoped semimetals at 300 K, it had the wrong sign in two, and missed the measured coefficients by 8 to 79 μV/K, while it gave another, Fe₂VAl, a false gap of about 1 eV. In later tests with the DFT code on ScAs and WSi₂, whose bands overlap by over 1 eV, it had the right signs, and missed their small coefficients by up to 7 μV/K. In our tests on 16 doped crystals with gaps under 1 eV in r²SCAN, it missed 66 measured coefficients by 20 μV/K in the median, and nine in ten by under 70."}, "notes": ["BoltzTraP2 interpolated the bands from 140 k-points that symmetry leaves distinct, and misses further points near the edges by about 1 meV.", "Each mass is that of one parabolic band with as many holes and the same conductivity or Seebeck coefficient. Those are of the holes alone, and count the undoped crystal's own among them.", "While one sign of carrier conducts, the coefficient depends on how the relaxation time changes with energy, and not on its length. The second set of values has scattering in proportion to the density of states, which in doped crystals missed measurements by more, nearly always falling short, and sometimes had the wrong sign.", "The highest power factor is sought among the dopings of 10¹⁷ to 10²¹ per cm³ that give the coefficient the carriers' own sign, and leave the Fermi level within 0.5 eV of the gap.", "Doping only moves the Fermi level in the static crystal's bands, which is crude at 10²¹ per cm³. Phonon drag and polarons are left out, and whether the crystal can be so doped or so heated isn't calculated.", "The remaining notes are on the crystal's structure and ground state.", "In an intermetallic compound, boride, carbide or silicide of a transition metal, the gap in r²SCAN can be too wide as well as too narrow.", "With spin–orbit coupling a gap in r²SCAN is usually too narrow, so it needn't be nearer the real one than the gap without."], "caution": "Some of these results are doubtful; see the notes after them.", "values": {"net_doping_per_cm3": [1e+18, 1e+19, 1e+20, 1e+21], "seebeck_coefficient_microvolt_per_K": {"300 K": [140, 259, 104, 26], "600 K": [-21, 55, 162, 53], "900 K": [-29, -7, 133, 79]}, "seebeck_coefficient_with_scattering_by_density_of_states_microvolt_per_K": {"300 K": [239, 217, 71, 10], "600 K": [83, 124, 123, 23], "900 K": [55, 68, 121, 37]}, "conductivity_over_relaxation_time_1e18_per_ohm_m_s": {"300 K": [0.15, 0.62, 5.8, 47], "600 K": [1.7, 1.8, 5.7, 46], "900 K": [5.0, 5.0, 7.0, 46]}, "undoped_seebeck_coefficient_microvolt_per_K": {"300 K": -21, "600 K": -30, "900 K": -31}, "undoped_seebeck_coefficient_with_scattering_by_density_of_states_microvolt_per_K": {"300 K": 148, "600 K": 77, "900 K": 53}, "undoped_conductivity_over_relaxation_time_1e18_per_ohm_m_s": {"300 K": 0.13, "600 K": 1.7, "900 K": 5.0}, "undoped_carriers_of_each_sign_per_cm3": {"300 K": 1.1e+18, "600 K": 1.5e+19, "900 K": 4.6e+19}, "fermi_level_below_the_valence_band_top_eV": {"300 K": [-0.06, -0.01, 0.09, 0.4], "600 K": [-0.06, -0.04, 0.07, 0.39], "900 K": [-0.05, -0.04, 0.04, 0.38]}, "conductivity_mass_in_electron_masses": {"300 K": [0.47, 0.47, 0.49, 0.6], "600 K": [0.49, 0.49, 0.51, 0.61], "900 K": [0.52, 0.52, 0.53, 0.62]}, "seebeck_mass_in_electron_masses": {"300 K": [0.8, 0.8, 0.81, 0.87], "600 K": [0.81, 0.81, 0.82, 0.9], "900 K": [0.83, 0.83, 0.84, 0.92]}, "highest_power_factor_over_relaxation_time_1e10_W_per_m_K2_s": {"300 K": 6.4, "600 K": 17, "900 K": 30}, "doping_at_that_power_factor_per_cm3": {"300 K": 7e+19, "600 K": 2e+20, "900 K": 5e+20}, "seebeck_coefficient_at_that_power_factor_microvolt_per_K": {"300 K": 129, "600 K": 123, "900 K": 108}, "gap_of_these_bands_eV": 0.17}, "structure": {"cell": {"a": 6.464}, "sites": [["Sc", "4a", 0, 0, 0], ["Au", "4c", 0.25, 0.25, 0.25], ["Sn", "4b", 0.5, 0.5, 0.5]], "relaxed_in": "r²SCAN", "starting_structure": "a measured one from the Crystallography Open Database"}, "ground_state": {"method": "r²SCAN", "program": "dft", "energy_above_hull_meV_per_atom": 0, "magnetic_order": "none"}, "notes_on_the_results": {"notes": ["The bands are r²SCAN's, corrected by a fit to HSE06's own levels at 58 k-points. Near the edges the fit misses a point that is left out of it by about 1 meV, on average.", "The bands have a gap of 0.17 eV, against a gap of 0.10 eV in r²SCAN with spin–orbit coupling.", "Within 0.3 eV of their top, the valence bands have maxima at Γ (one valley, shared by 2 bands).", "The undoped crystal's own electrons and holes change the coefficient by 10 μV/K or more up to 10¹⁹ per cm³ at 300 K, up to 10²⁰ at 600 K and up to 10²⁰ at 900 K, and the second set's often at heavier doping and lower temperature too. Those values, of which some even have their sign reversed, hang on the gap, and on giving electrons and holes the same relaxation time.", "The undoped values hang on the gap, and the coefficient above all on the assumption that electrons and holes have the same relaxation time. At 300, 600 and 900 K the two sets disagree even in its sign, so the bands alone don't settle it."]}, "run_times": {"this_property": ["r²SCAN+SOC single point with band energies, 7 runs (3 atoms, 7×7×7 k-mesh): from 8 s (bands at 7 k-points) to 17 s (bands at 79 k-points) on 4 vCPUs (AMD EPYC), summing to 83 s.", "Gaussian-process model of a hybrid's correction to the bands, 3 runs: 1 s each on 4 vCPUs (Intel Xeon), summing to 3 s.", "HSE06+SOC single point with band energies, 2 runs (3 atoms, 5×5×5 k-mesh, light settings): 55 s (bands at 20 k-points) and 90 s (bands at 28 k-points) on 16 vCPUs (AMD EPYC).", "BoltzTraP2, band interpolation and Boltzmann transport (3 atoms, 8 bands, 140 irreducible k-points): 13 s on 4 vCPUs (Intel Xeon).", "BoltzTraP2, band interpolation and search for valleys (3 atoms, 8 bands, 140 irreducible k-points): 10 s on 4 vCPUs (Intel Xeon).", "Together these used 46 vCPU-minutes."]}}